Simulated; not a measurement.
{"formula": "Pt", "space_group": "Fm-3m", "property": "relaxed structure and ground state", "method": {"name": "BLYP", "program": "dft", "in_general": "The crystal is relaxed with density functional theory in a plane-wave PAW code, using BLYP, a GGA functional, with spin. DFT starts from a learned potential's guess (PET-MAD or PET-OMat) where that lies near the starting structure, and from the starting structure too where the guess goes far. A few collinear magnetic orders are tried wherever a moment survives, and the relaxation keeps the starting symmetry unless such an order lowers it. All this is at 0 K, for perfectly ordered crystals, without zero-point energy, spin–orbit coupling, a Hubbard U or long-range dispersion forces."}, "structure": {"cell": {"a": 4.052}, "sites": [["Pt", "4a", 0, 0, 0]], "relaxed_in": "BLYP", "starting_structure": "a measured one from the Crystallography Open Database", "before_relaxation": {"space_group": "Fm-3m", "cell": {"a": 3.922}, "sites": [["Pt", "4a", 0, 0, 0]]}}, "values": {"volume_Å3_per_atom": 16.63, "density_g_per_cm3": 19.48, "formation_energy_eV_per_atom": 0.0, "band_gap_eV": 0.0, "magnetic_order": "none"}, "measured": ["Measured at an unlisted temperature: a = 3.922 Å (Ochi et al., Inorganic Chemistry, 2013; COD 4334349). The relaxed volume is 10.3% larger."], "notes_on_the_results": {"notes": ["Relaxed Pt: space group Fm-3m, 1 atom in the primitive cell, 16.63 Å³ per atom, 19.48 g/cm³", "Neighbours: Pt has 12 Pt at 2.86 Å [cuboctahedron].", "Formation energy: 0.000 eV per atom, from fcc Pt (space group Fm-3m).", "Magnetism: no moments. No lower state came from starting with parallel or opposed spins.", "Band gap (BLYP): none, so it is a metal. The density of states at the Fermi level, averaged over about 0.1 eV, is 2.31 per eV per atom."]}, "run_times": {"this_calculation": ["BLYP single point, 6 runs: from 1 s (1 atom, 15×15×15 k-mesh, light settings) to 5 s (2 atoms, 1,728 k-points, spin-polarised, light settings) on 4 vCPUs, summing to 13 s.", "BLYP relaxation, 2 runs (1 atom): 3 s (23×23×23 k-mesh, 4 steps) and 4 s (18×18×18 k-mesh, 6 steps) on 4 vCPUs.", "BLYP single point with band energies (1 atom, 14×14×14 k-mesh, bands at 376 k-points): 2 s on 4 vCPUs (Intel Xeon).", "Together these used 88 vCPU-seconds."]}}